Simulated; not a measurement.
{"formula": "NiGe", "space_group": "Pnma", "property": "dilute substitutional solute", "of": {"solute": "Ba"}, "method": {"name": "r²SCAN supercell, relaxed in a fixed cell and corrected for its strain", "program": "dft", "known_error": "In pure non-magnetic metals, plain r²SCAN missed 22 measured heats of solution by 0.13 eV on average and up to 0.5, 32 changes of volume by 0.6 Å³ and up to 3.8, with transition metals' the worst, and 18 bindings with a vacancy by 0.07 eV and up to 0.2, and all three heats at saturation were 0.3 to 0.7 eV too high; no compound was checked."}, "notes": ["One atom of Ba took the place of one of Ge or Ni in a supercell of 64 atoms that repeats every 10.5 Å, and the atoms were relaxed in the fixed cell. Each of two unlike sites was calculated.", "No site between the atoms was calculated. Each relaxation kept its starting symmetry, so a lower form with less would have been missed. Zero-point motion and the entropy of vibrations are left out."], "caution": "Some of these results are doubtful; see the notes after them.", "structure": {"cell": {"a": 5.317, "b": 3.443, "c": 5.807}, "sites": [["Ni", "4c", 0.0049, 0.25, 0.1924], ["Ge", "4c", 0.1906, 0.25, 0.5857]], "relaxed_in": "r²SCAN", "starting_structure": "a measured one from the Crystallography Open Database"}, "values": {"replaces": "Ge", "heat_of_solution_from_its_element_eV": 2.53, "chemical_potential_of_the_replaced_atom_for_that_heat_from_its_element_eV": -0.23, "heat_of_solution_at_saturation_eV": 4.09, "change_of_volume_Å3_per_solute_atom": 21.7}, "ground_state": {"method": "r²SCAN", "program": "dft", "energy_above_hull_meV_per_atom": 0, "magnetic_order": "none"}, "notes_on_the_results": {"notes": ["Its heat of solution on Ge is 2.53 eV, counted from bcc Ba (space group Im-3m). That is for the growth of the host that favours the solute most, with a chemical potential, counted from the element at 0 K, of −0.23 eV for Ge, in equilibrium with solid Ni₃Ge₂ (structure by analogy). It would be 3.72 eV on Ni, in the growth that favours each. At saturation the heat on Ge is 4.09 eV, with chemical potentials, counted from the elements at 0 K, of −1.56 eV for Ba and −0.23 eV for Ge, in equilibrium with solid Ni₃Ge₂ (structure by analogy) and solid BaNi₂Ge₂ (structure by analogy). The higher that is, the less dissolves.", "Relaxing moves the nearest atoms: 6 Ni by 0.19 to 0.37 Å outwards. By the cell's stress and the host's bulk modulus, each atom of Ba would swell the crystal by 21.7 Å³, or 163% of a mean atom's volume. For the fixed cell's strain, 0.18 eV has been taken off its energy there. For so large a misfit, larger cells changed the heats by up to 0.2 eV in our tests. No moment was put on the solute."]}, "run_times": {"this_property": ["Choice of a supercell: 3 s on 16 vCPUs (Intel Xeon).", "r²SCAN single point, 7 runs: from 8 s (8 atoms, 1,536 k-points) to 6.1 min (64 atoms, 192 k-points) on 16 vCPUs (AMD EPYC), summing to 17 min.", "r²SCAN relaxation in a fixed cell, 4 runs (64 atoms, 3×3×3 k-mesh): from 73 s (4 steps) to 4.1 min (15 steps) on 16 vCPUs (AMD EPYC), summing to 8.7 min.", "Together these used 6.8 vCPU-hours.", "Its runs, timed or not, include those on the perfect crystal, but not any shared ones behind its elements' energies and its competing phases."]}}